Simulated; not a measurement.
{"formula": "Gd5Mo2O12", "space_group": "P1", "property": "Bader charges", "method": {"name": "r²SCAN+U (U = 2.7 eV on Mo), with Bader's analysis of the density", "program": "our DFT code", "known_error": "In our tests on over 100 crystals, our DFT code's and VASP's mean charges of an element differed by 0.01 e in the median, and by about 0.3 e at most, in perchlorates, where our DFT code's match a calculation with all the electrons."}, "notes": ["Sites are numbered by element in the order of the structure's list, and are given only where an element's atoms differ by 0.05 e or more.", "A Bader charge is not an oxidation state: in a salt it's usually smaller, and in an alloy it also counts how the atoms share the space.", "Our own script averages the atoms' charges, and gives any maximum of the density on a bond between two like atoms of a non-metal or metalloid to those atoms.", "The remaining notes are on the crystal's structure and ground state.", "The gap in r²SCAN+U may be too narrow, but a U on Mo or W can also open a gap in a crystal that is really a metal.", "r²SCAN+U can choose the wrong magnetic order, or give one to a crystal that really has none.", "With a U, an order of the d orbitals can distort a crystal far more than it really does."], "caution": "The crystal's structure or ground state is in some doubt; see the notes after the results.", "values": {"mean_charges_e": {"Gd": 2.17, "Mo": 2.41, "O": -1.31}, "charges_of_unlike_sites_e": {"Gd1": 2.15, "Gd2": 2.18, "Gd3": 2.21, "Gd4": 2.15, "Gd5": 2.18, "Mo1": 2.53, "Mo2": 2.3, "O1": -1.4, "O2": -1.24, "O3": -1.21, "O4": -1.21, "O5": -1.4, "O6": -1.31, "O7": -1.4, "O8": -1.31, "O9": -1.3, "O10": -1.3, "O11": -1.24, "O12": -1.4}, "mean_basin_volumes_Å3": {"Gd": 14.7, "Mo": 9.7, "O": 14.1}}, "structure": {"cell": {"a": 5.845, "b": 6.864, "c": 7.565, "alpha": 106.05, "beta": 90.11, "gamma": 115.11}, "sites": [["Gd", "1a", 0, 0, 0], ["Gd", "1a", 0.0005, 0.9864, 0.4656], ["Gd", "1a", 0.3074, 0.6113, 0.1365], ["Gd", "1a", 0.6128, 0.2226, 0.2793], ["Gd", "1a", 0.6225, 0.2349, 0.8144], ["Mo", "1a", 0.0944, 0.6101, 0.6397], ["Mo", "1a", 0.5468, 0.6109, 0.6338], ["O", "1a", 0.2115, 0.9195, 0.2139], ["O", "1a", 0.214, 0.9248, 0.7174], ["O", "1a", 0.3116, 0.6107, 0.8372], ["O", "1a", 0.3201, 0.6096, 0.4409], ["O", "1a", 0.4036, 0.2975, 0.06], ["O", "1a", 0.4081, 0.2777, 0.5603], ["O", "1a", 0.7171, 0.9235, 0.2169], ["O", "1a", 0.7402, 0.9443, 0.7242], ["O", "1a", 0.8172, 0.6109, 0.8151], ["O", "1a", 0.8228, 0.6109, 0.4552], ["O", "1a", 0.8991, 0.2955, 0.5571], ["O", "1a", 0.9042, 0.3044, 0.0663]], "relaxed_in": "r²SCAN+U (U = 2.7 eV on Mo)", "starting_structure": "a guess, made by putting other elements into another crystal's structure, and relaxing or resizing it with learned potentials"}, "ground_state": {"method": "r²SCAN+U", "program": "our DFT code", "energy_above_hull_meV_per_atom": 0, "magnetic_order": "ferrimagnetic", "kind_of_order_is_decided_in_this_method": false}, "notes_on_the_results": {"notes": ["The remaining notes are on the crystal's structure and ground state.", "The crystal's structure is within 0.1 Å of space group C2.", "The crystal's relaxation began in space group C2/m with 19 atoms in the primitive cell, and didn't keep that symmetry.", "The magnetic order is undecided, since the lowest states are too close to rank with confidence.", "Against the structure on which the magnetic orders were first compared, the lowest one's relaxation strains the crystal by up to 3.3% and shifts atoms by up to 0.13 Å.", "A U works against bonds between atoms of Mo or W, and favours moments in their place: in our tests with r²SCAN, it removed the pairs of MoO₂'s measured structure, and took the real La₂Mo₂O₇ from 9 to 67 meV per atom above the hull. Here such atoms have moments and lie near enough to bond, so those moments, the structure and any gap may be false."]}, "run_times": {"this_property": ["Our DFT code, r²SCAN+U single point with Bader charges (19 atoms, 144 k-points, spin-polarised): 2.9 min on 16 vCPUs (AMD EPYC)."]}}